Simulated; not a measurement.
{"formula": "Pd2RuO6", "space_group": "P4_2/mnm", "property": "Bader charges", "method": {"name": "r²SCAN, with Bader's analysis of the density", "program": "our DFT code", "known_error": "In our tests on over 100 crystals, our DFT code's and VASP's mean charges of an element differed by 0.01 e in the median, and by about 0.3 e at most, in perchlorates, where our DFT code's match a calculation with all the electrons."}, "notes": ["A Bader charge is not an oxidation state: in a salt it's usually smaller, and in an alloy it also counts how the atoms share the space.", "Our own script averages the atoms' charges, and gives any maximum of the density on a bond between two like atoms of a non-metal or metalloid to those atoms.", "Electrons between the atoms, as in an electride, count as an atom's unless the density has a maximum there.", "The remaining notes are on the crystal's structure and ground state.", "Without a U, r²SCAN can turn an insulating oxide or halide with moments into a metal.", "r²SCAN can give a metal moments that are too large, or that the real one lacks, and can choose the wrong order."], "caution": "The crystal's structure or ground state is in some doubt; see the notes after the results.", "values": {"mean_charges_e": {"Pd": 1.55, "Ru": 2.01, "O": -0.85}, "mean_basin_volumes_Å3": {"Pd": 11.0, "Ru": 10.3, "O": 10.6}}, "structure": {"cell": {"a": 4.542, "c": 9.316}, "sites": [["Pd", "4e", 0, 0, 0.333], ["Ru", "2a", 0, 0, 0], ["O", "4f", 0.3022, 0.3022, 0], ["O", "8j", 0.3097, 0.3097, 0.3361]], "relaxed_in": "r²SCAN", "starting_structure": "a calculated one from the Alexandria database"}, "ground_state": {"method": "r²SCAN", "program": "our DFT code", "energy_above_hull_meV_per_atom": 7, "magnetic_order": "ferromagnetic", "kind_of_order_is_decided_in_this_method": false}, "notes_on_the_results": {"notes": ["The remaining notes are on the crystal's structure and ground state.", "The magnetic order is undecided, since the lowest states are too close to rank with confidence.", "The ground state leaves out spin–orbit coupling, which is strong on Ru, and can change or remove the moments, and with them the order and any gap."]}, "run_times": {"this_property": ["Our DFT code, r²SCAN single point with Bader charges (18 atoms, 486 k-points, spin-polarised): 29 s on 16 vCPUs (AMD EPYC)."]}}